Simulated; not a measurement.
{"formula": "K4PtAs2", "space_group": "R-3m", "property": "phonon spectrum", "method": {"name": "harmonic phonons by finite displacements in r²SCAN+rVV10", "program": "The DFT code for the forces and phonopy 4.13 for the interpolation, with our own scripts for the force constants and sums", "known_error": "In our tests of r²SCAN on magnetic insulators, mostly with a U, the highest optical frequency at Γ, without any longitudinal shift, was typically 1% from the measured one and at worst 35% (17 crystals), and the entropy, which lacks the spins' part, up to 22% too low (4)."}, "notes": ["The force constants are from frozen waves at 6 distinct wavevectors, on a superlattice that is at least 11 Å across.", "Its magnetic state has less symmetry than its space group, as has any distortion that comes with it, which can split modes, and where it makes two kinds of one named point, the softer is listed.", "The sums over the modes are given whether or not the crystal survives to each temperature, and leave out anharmonicity, thermal expansion and the spins' part.", "An instability between the calculated wavevectors could be missed, as could a weak one to a uniform strain.", "The Debye temperature is that of a Debye spectrum with the same mean frequency, and can lie far from the usual one, which rests on the sound waves.", "The dispersion's lines are in the reciprocal axes of the conventional cell, and run from Γ up to the wave that doubles the primitive cell. A point with * is interpolated, which is least sure for the lowest branches, and can make a real mode imaginary. The moments make some equivalent directions unlike. Each line is only one of those, and its indices don't say which. Without the LO–TO splitting, its longitudinal modes may be too low at ζ = 0, and any interpolated point is less sure.", "Wavevectors q are in the reciprocal axes of the conventional cell.", "The values leave out spin–orbit coupling.", "The remaining notes are on the crystal's structure and ground state.", "The ground state's two gaps alone don't show whether spin–orbit coupling has inverted the bands.", "Without a U, the gap in r²SCAN+rVV10 of a compound with moments on an open d shell can be several times too narrow.", "With spin–orbit coupling a gap in r²SCAN+rVV10 is usually too narrow, unless the bands are inverted, so it needn't be nearer the real one than the gap without.", "The magnetic orders were compared without spin–orbit coupling, which is strong on Pt, and can change which is lowest.", "r²SCAN+rVV10 can choose the wrong magnetic order, or give one to a crystal that really has none."], "caution": "Some of these results are doubtful; see the notes after them.", "values": {"has_imaginary_modes": false, "highest_frequency_cm-1": 277, "optical_frequencies_at_gamma_cm-1": [46, 47, 56, 60, 70, 86, 102, 110, 118, 118, 121, 121, 122, 122, 133, 133, 244, 268], "frequencies_at_zone_boundary_cm-1": {"q = (0, 0, 3/2)": [21, 22, 27, 28, 44, 65, 66, 71, 87, 109, 115, 116, 116, 120, 120, 122, 123, 133, 133, 245, 277], "q = (1/2, 0, 1/2)": [27, 42, 57, 60, 61, 64, 70, 82, 84, 89, 100, 107, 110, 110, 124, 129, 131, 140, 140, 241, 268], "q = (0, 1/2, 1)": [37, 42, 44, 59, 61, 70, 71, 81, 86, 90, 93, 100, 115, 118, 119, 126, 126, 141, 143, 238, 272]}, "dispersion_cm-1": {"(ζ, 0, 0)": {"ζ = 0": [0, 0, 0, 46, 47, 56, 60, 70, 86, 102, 110, 118, 118, 121, 121, 122, 122, 133, 133, 244, 268], "ζ = 3/8*": [26, 38, 56, 57, 60, 66, 66, 77, 87, 91, 102, 104, 111, 111, 121, 129, 130, 139, 141, 241, 268], "ζ = 3/4*": [30, 35, 41, 51, 54, 65, 68, 70, 86, 100, 103, 107, 114, 118, 120, 127, 129, 138, 139, 242, 273], "ζ = 9/8*": [21, 28, 36, 37, 44, 64, 67, 69, 87, 105, 107, 112, 118, 119, 121, 124, 125, 135, 135, 244, 275], "ζ = 3/2": [38, 43, 45, 60, 61, 70, 75, 81, 86, 90, 93, 100, 115, 118, 119, 126, 126, 141, 145, 240, 271]}, "(ζ, ζ, 0)": {"ζ = 0": [0, 0, 0, 46, 47, 56, 60, 70, 86, 102, 110, 118, 118, 121, 121, 122, 122, 133, 133, 244, 268], "ζ = 1/6*": [21, 33, 53, 55, 57, 63, 63, 71, 87, 95, 100, 109, 113, 117, 119, 124, 132, 137, 140, 242, 268], "ζ = 1/4*": [29, 47, 55, 57, 60, 68, 74, 76, 86, 91, 93, 105, 111, 119, 121, 121, 135, 138, 142, 240, 269], "ζ = 1/3*": [34, 50, 56, 57, 61, 68, 80, 83, 84, 88, 91, 103, 108, 116, 119, 128, 135, 137, 143, 240, 270], "ζ = 1/2": [38, 43, 45, 60, 61, 70, 75, 81, 86, 90, 93, 100, 115, 118, 119, 126, 126, 141, 145, 240, 271]}, "(0, 0, ζ)": {"ζ = 0": [0, 0, 0, 46, 47, 56, 60, 70, 86, 102, 110, 118, 118, 121, 121, 122, 122, 133, 133, 244, 268], "ζ = 3/8*": [5, 6, 18, 43, 44, 58, 63, 69, 86, 102, 112, 117, 118, 120, 121, 122, 122, 133, 133, 244, 270], "ζ = 3/4*": [11, 12, 32, 38, 38, 62, 66, 67, 86, 104, 115, 117, 117, 120, 120, 122, 123, 133, 133, 244, 273], "ζ = 9/8*": [17, 18, 32, 32, 41, 64, 66, 70, 87, 106, 116, 116, 116, 120, 120, 122, 123, 133, 133, 245, 276], "ζ = 3/2": [21, 22, 27, 28, 44, 65, 66, 71, 87, 109, 115, 116, 116, 120, 120, 122, 123, 133, 133, 245, 277]}}, "density_of_states": {"bin_width_cm-1": 20, "percent_of_modes": [1, 8, 13, 16, 13, 19, 18, 4, 0, 0, 0, 1, 4, 5]}, "mean_frequency_cm-1": 106, "mean_frequency_by_element_cm-1": {"K": 102, "Pt": 82, "As": 124}, "debye_temperature_of_the_mean_frequency_K": 203, "widest_gap_cm-1": 93, "branch_groups": [{"branches": 19, "range_cm-1": [0, 145], "kinetic_energy_percent": {"K": 63, "As": 23, "Pt": 14}}, {"branches": 1, "range_cm-1": [238, 245], "kinetic_energy_percent": {"As": 99}}, {"branches": 1, "range_cm-1": [268, 277], "kinetic_energy_percent": {"As": 60, "Pt": 39}}], "zero_point_energy_meV_per_atom": 19.6, "vibrational_free_energy_meV_per_atom": {"50 K": 18, "100 K": 10, "200 K": -20, "298 K": -62, "600 K": -235, "1000 K": -525}, "vibrational_entropy_J_per_K_mol_atoms": {"50 K": 9.0, "100 K": 20.9, "200 K": 36.2, "298 K": 45.8, "600 K": 63.0, "1000 K": 75.6}, "isochoric_heat_capacity_J_per_K_mol_atoms": {"50 K": 13.5, "100 K": 20.3, "200 K": 23.5, "298 K": 24.3, "600 K": 24.8, "1000 K": 24.9}, "isochoric_specific_heat_at_298_K_J_per_g_K": 0.339, "mean_on_site_force_constant_N_per_m": {"K": 26, "Pt": 144, "As": 98}, "rms_displacement_along_one_axis_at_298_K_Å": {"K": 0.175, "Pt": 0.14, "As": 0.158}, "rms_displacement_along_one_axis_at_0_K_Å": {"K": 0.07, "Pt": 0.041, "As": 0.054}, "rms_displacement_by_axis_at_298_K_Å": {"K": {"c": 0.193, "perpendicular to c": 0.166}, "Pt": {"c": 0.147, "perpendicular to c": 0.136}, "As": {"c": 0.145, "perpendicular to c": 0.164}}}, "structure": {"cell": {"a": 5.59, "c": 27.11}, "sites": [["K", "6c", 0, 0, 0.2101], ["K", "6c", 0, 0, 0.371], ["Pt", "3a", 0, 0, 0], ["As", "6c", 0, 0, 0.0863]], "relaxed_in": "r²SCAN+rVV10", "starting_structure": "a calculated one from the Alexandria database"}, "ground_state": {"method": "r²SCAN+rVV10", "program": "dft", "energy_above_hull_meV_per_atom": 24, "magnetic_order": "antiferromagnetic"}, "notes_on_the_results": {"notes": ["No Born charges could be had, so the LO–TO splitting is left out near Γ, and the top of each band of modes may be too low. So may the highest frequency, and any gap between the bands may be too wide or not be real.", "The zone's boundary is listed only where a wave doubles the cell. The softest mode there has 59% of its kinetic energy on Pt, 22% on K and 19% on As, and moves the atoms mostly perpendicular to c. Pt moves furthest.", "The forces are those of its calculated antiferromagnetic order at 0 K.", "The remaining notes are on the crystal's structure and ground state.", "A non-collinear magnetic order, of which none was calculated, is likely to be lower."]}, "run_times": {"this_property": ["r²SCAN+rVV10 single point, 65 runs (spin-polarised): from 17 s (14 atoms, 120 k-points) to 2.5 min (28 atoms, 60 k-points) on 16 vCPUs, summing to 87 min.", "PBEsol+U single point, 6 runs (14 atoms, spin-polarised): from 9 s (12 k-points, light settings) to 52 s (16 k-points) on 4 vCPUs (Intel Xeon), summing to 2.0 min.", "PBEsol+U single point (14 atoms, 200 k-points, spin-polarised): 25 s on 16 vCPUs (Intel Xeon).", "PBEsol+U search for the lowest filling of the orbitals, 2 runs (14 atoms, 9 k-points, spin-polarised, light settings): 11 to 22 s each on 4 vCPUs (Intel Xeon).", "PBEsol+U relaxation (14 atoms, 80 k-points, spin-polarised, 5 steps): 25 s on 16 vCPUs (Intel Xeon).", "PBEsol+U single point with band energies, 2 runs (14 atoms, 200 k-points, spin-polarised): 51 s (bands at 39 k-points) and 52 s (bands at 163 k-points) on 16 vCPUs (Intel Xeon).", "phonopy, phonon spectrum and thermal properties from given force constants (7 atoms): 2 s on 4 vCPUs (AMD EPYC).", "phonopy, phonon density of states from given force constants (7 atoms): 1 s on 4 vCPUs (AMD EPYC).", "phonopy, phonon dispersion from given force constants (7 atoms): 1 s on 4 vCPUs (AMD EPYC).", "Together these used 24 vCPU-hours."]}}